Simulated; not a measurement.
{"formula": "Cs4KMg3F12", "space_group": "Im-3m", "property": "magnetic ordering temperature, exchange couplings and magnons", "method": {"name": "r²SCAN linear response, with a classical Monte Carlo", "program": "The DFT code and UppASD 6.0.2"}, "notes": ["These values belong to the calculated collinear order, which may well not be the real one, and another order would have others.", "The spins are turned slightly, with all the electrons free to relax, and the energy is mapped on E = −Σ J e·e over pairs of unit vectors, so a positive J favours parallel spins.", "The Curie–Weiss temperature is much rougher than an ordering temperature, and can have the wrong sign where couplings compete.", "A coupling's neighbours are the number of such pairs that an atom of its first site has, on average.", "An element's sites are numbered as they come in the structure.", "The remaining notes are on the crystal's structure and ground state.", "Without a U, r²SCAN can turn an insulating oxide or halide with moments into a metal.", "r²SCAN can give a metal moments that are too large, or that the real one lacks, and can choose the wrong order."], "caution": "Some of these results are doubtful; see the notes after them.", "values": {"curie_temperature_K": 29, "mean_field_temperature_K": 38, "curie_weiss_temperature_K": 37, "model_keeps_the_order": true, "magnon_bandwidth_meV": 374, "spin_wave_stiffness_meV_Å2": 519, "exchange_stiffness_pJ_per_m": 0.62, "mean_spins_with_what_they_induce_μB": {"F1": 0.1, "F2": 0.06}, "chief_couplings": [{"pair": "F1–F2", "distance_Å": 2.88, "neighbours": 4, "J_meV": 1.26}, {"pair": "F1–F2", "distance_Å": 5.96, "neighbours": 4, "J_meV": 0.31}, {"pair": "F1–F1", "distance_Å": 3.09, "neighbours": 4, "J_meV": 1.08}, {"pair": "F1–F1", "distance_Å": 6.17, "neighbours": 4, "J_meV": 0.15}, {"pair": "F2–F2", "distance_Å": 3.52, "neighbours": 4, "J_meV": 0.27}, {"pair": "F2–F2", "distance_Å": 3.76, "neighbours": 1, "J_meV": -0.2}, {"pair": "F2–F2", "distance_Å": 6.2, "neighbours": 4, "J_meV": 0.29}]}, "structure": {"cell": {"a": 8.73}, "sites": [["Cs", "8c", 0.25, 0.25, 0.25], ["K", "2a", 0, 0, 0], ["Mg", "6b", 0, 0.5, 0.5], ["F", "12d", 0.25, 0, 0.5], ["F", "12e", 0.2848, 0, 0]], "relaxed_in": "r²SCAN", "starting_structure": "a calculated one from the Alexandria database"}, "ground_state": {"method": "r²SCAN", "program": "dft", "energy_above_hull_meV_per_atom": 71, "magnetic_order": "ferromagnetic", "kind_of_order_is_decided_in_this_method": false}, "notes_on_the_results": {"notes": ["No d or f shell in it has a moment of over 0.25 μB, so the model takes the atoms with the largest moments for its spins. Such moments needn't act as rigid spins, so its temperatures may be far off.", "An oxide or a halide without a gap is often a false metal, whose couplings can be far from the real crystal's.", "In this calculation it is a metal.", "All of one atom's couplings add up to: F1 +11.0, F2 +8.09 meV. The model fades them out between 12 and 24 Å, and each sum is of the faded ones, though the chief couplings are given whole.", "In the model this order is stable against every small turn, so no spiral, canting or other order lies lower.", "Moments this small change their size as they turn, which the model leaves out, so the temperatures may be wrong by a factor of two or more.", "The magnons are from linear spin-wave theory without anisotropy. The higher magnons would be broadened by the electrons' spin flips. The model holds these small moments at a fixed size, so its magnons may be far off.", "The response is on a k-mesh of 343 points, with a smearing of 0.1 eV.", "A metal's distant couplings converge slowly. In our test on 142 metals of up to 16 atoms, by the force theorem, a k-mesh 1.5 times as fine, with the couplings faded out by 36 Å, changed the mean-field temperature by a median 1%. It changed those stiffnesses and magnon speeds that we would give as values by a median 3%, and one in ten by over 14%, and it reversed the order's stability against small turns in 9 of the metals.", "The remaining notes are on the crystal's structure and ground state.", "The magnetic order is undecided, since the lowest states are too close to rank with confidence.", "The ground state's Fermi level lies less than 0.1 eV below a gap of about 8.2 eV, with 1 hole between them for every 20 atoms. A functional without exact exchange, or a high symmetry, can spread out a carrier that the real crystal traps."]}, "run_times": {"this_property": ["r²SCAN single point (20 atoms, 4×4×4 k-mesh, spin-polarised, light settings): 17 s on 4 vCPUs (Intel Xeon).", "r²SCAN single point with exchange couplings (20 atoms, 7×7×7 k-mesh, spin-polarised): 14 min on 8 vCPUs (Intel Xeon).", "UppASD, classical Heisenberg Monte Carlo temperature scan with the model's ground state and spin waves (12 spins and 12,672 couplings per cell, supercells of some thousands of spins): 4.9 min on 2 vCPUs (AMD EPYC).", "Together these used 2.1 vCPU-hours."]}}